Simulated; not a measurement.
{"formula": "HfB2", "space_group": "P6/mmm", "property": "surface energy and work function", "of": {"face": "(1 0 -1 1)", "termination": "B, with Hf at 0.36 Å beneath it as cut"}, "method": {"name": "r²SCAN on a slab", "program": "dft", "known_error": "In our r²SCAN tests, work functions were 0.2 eV too low on average and up to 0.7 (37 faces of 16 crystals), and five elements' mean surface energies within 21% of measurement; compounds' are untested."}, "notes": ["The surface stress is rough: in our test on one face of a metal, it went from 0.8 to 1.9 N/m with the mesh and the thickness.", "The slab is bare and stoichiometric. A learned potential (PET-OMat) chose its cut and starting positions, from which r²SCAN relaxed it. A reconstruction may have been missed, and no other thickness was tried.", "The values leave out spin–orbit coupling."], "structure": {"cell": {"a": 3.136, "c": 3.479}, "sites": [["Hf", "1a", 0, 0, 0], ["B", "2d", "1/3", "2/3", 0.5]], "relaxed_in": "r²SCAN", "starting_structure": "a measured one from the Crystallography Open Database", "slab": {"atoms": 21, "thickness_A": 15.0, "surface_cell": {"a": 3.14, "b": 4.68, "gamma": 70.4}}}, "values": {"surface_energy_J_per_m2": 3.05, "work_function_eV": 4.28, "tensile_surface_stress_averaged_over_directions_N_per_m": 2.9, "outer_atoms_move_out_from_slab_middle_A": {"B": -0.11}}, "measured": ["Measured on HfB2 (P6/mmm): work function 3.83 eV.", "Measured on HfB2 (P6/mmm): work function 3.5 eV (thermionic emission)."], "ground_state": {"method": "r²SCAN", "program": "dft", "energy_above_hull_meV_per_atom": 0, "magnetic_order": "none"}, "notes_on_the_results": {"notes": ["The cut breaks 43.3 Hf–B (2.51 Å), 21.7 Hf–Hf (3.14 to 3.48 Å) and 7.2 B–B (1.81 Å) bonds per nm², for the two new faces together."]}, "run_times": {"this_property": ["The learned potential PET-OMat, first guess at the structure, which DFT may not use (3 atoms): 7 s on 4 vCPUs (Intel Xeon).", "The learned potential PET-OMat, screening and relaxations of candidate slabs, 3 runs (at most 112 atoms): from 23 s (1 face) to 84 s (12 faces) on 16 vCPUs (AMD EPYC), summing to 2.2 min.", "r²SCAN relaxation in a fixed cell, 2 runs (cell with vacuum, 5 steps): 52 s (21 atoms, 144 k-points) and 1.9 min (36 atoms, 72 k-points) on 16 vCPUs (AMD EPYC).", "r²SCAN relaxation in a fixed cell (12 atoms, 144 k-points, cell with vacuum, 4 steps): 39 s on 4 vCPUs (AMD EPYC).", "r²SCAN single point, 2 runs (cell with vacuum): 23 s (21 atoms, 324 k-points) and 56 s (36 atoms, 144 k-points) on 16 vCPUs (AMD EPYC).", "r²SCAN single point, 4 runs: from 13 s (3 atoms, 6,156 k-points) to 85 s (6 atoms, 3,456 k-points) on 4 vCPUs, summing to 3.1 min.", "Together these used 1.9 vCPU-hours.", "These runs were for 3 cuts of its faces together."]}}